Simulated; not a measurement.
{"material": "amorphous SiO₂/largely crystalline HfO₂ with an oxide layer of 50% Mg and 50% Zr", "family": "dipole layers between amorphous silica and largely crystalline hafnia", "design": {"dopant": "Zr", "codopant": "Mg", "share": 50}, "added_cations_1e14_per_cm2": {"Mg": 3.63, "Zr": 3.63}, "method": "Learned potentials made this structure. NEP89 quenched the two films, and PET-MAD relaxed them, and then, with every mass set to 25 u, melted the middle of the stack at 5000 K, held it at 3200 K for 4.5 ps, cooled it to 1400 K in 9 ps and then to 100 K, and relaxed it. r²SCAN at 500 eV (PAW, Γ point, dipole correction) then relaxed it for up to 12 steps, towards 0.12 eV/Å. Atoms tagged 0 stayed where the potentials put them, and those tagged 2 moved as one body. The undoped stacks' and crystalline oxides' values were calculated beforehand in the DFT code, with the same PAW files. A threshold shift is the vacuum step of a blank, which is the same stack with a layer of HfO₂, less this stack's.", "check_against_measurements": "This method missed its check: for six elements, differences between mean shifts were 0.32 V off, where 0.25 was allowed and predicting no change gives 0.44. That supports a large change's direction, and not its size. The other quantities are unchecked. No measured shift was compared for Zr.", "limits": "There is no silicon channel, gate metal or fixed charge, and the layer was put at the interface by hand. The potentials have no explicit long-range electrostatics. PET-MAD's energies favour large dipoles more than r²SCAN's do, so it probably exaggerates differences between layers. The slab's free faces can set its gap. The melt's height is fixed by an assumed volume for each oxide, which the added thickness mostly repeats.", "note": "This is one small glass. Its step scatters from glass to glass by 0.6 to 1.2 V, depending on the layer, so only the mean of many is a prediction. A state's shares are as the DFT code divides it among the atoms, and another division would give other shares.", "zero_of_the_shifts": "The blank only adds HfO₂ to HfO₂, which should shift nothing, yet its vacuum step lies 0.26 ± 0.05 V from that of the stack with no layer, for an unknown cause. So the zero of these shifts is unsure by about that much, and those from the blank were mostly more negative than the measured ones. This layer's mean shift is negative from the blank and positive from the stack with no layer, so the calculation doesn't show which way it moves a threshold.", "threshold_shift_of_all_cells_V": {"mean": -0.186, "standard_error": 0.068, "cells": 127, "mean_from_the_stack_with_no_layer": 0.075}, "r2SCAN": {"vacuum_step_hafnia_less_silica_eV": -1.995, "slab_gap_eV": 4.469, "highest_filled_state_shares": {"Si": 0.0, "O": 0.96, "Hf": 0.04, "Zr": 0.0, "Mg": 0.0}, "lowest_empty_state_shares": {"Si": 0.01, "O": 0.41, "Hf": 0.49, "Zr": 0.08, "Mg": 0.01}, "threshold_shift_V": -0.31, "largest_force_left_eV_per_angstrom": 0.063, "dopants": {"Mg": {"effective_coordination_number": 4.45, "oxygen_bond_angstrom": 2.034, "share_of_its_oxygens_on_Si": 0.33, "share_of_its_oxygens_on_Hf": 0.83}, "Zr": {"effective_coordination_number": 5.11, "oxygen_bond_angstrom": 2.051, "share_of_its_oxygens_on_Si": 0.48, "share_of_its_oxygens_on_Hf": 0.62}}, "Si_O_Si_bridges": 40, "oxygens_on_one_Si": 16, "O_O_bonds": 0}, "structure_from_the_learned_potentials": {"cell_angstrom": [10.5, 10.5, 29.0], "elements": "Si O Si Si Si O O Si O O Si O O O O O Si O Si O O O O Si O Si Si O O O O Si O O O Si Si Si O O O Si Si Si Si O Si O O O O O O Si O O Si O O O O O O O O O Si O O Si O O Hf Hf O O O O Hf O Hf O O O O O O O Hf O O O O Hf Hf O O O Hf Hf O O Hf Hf O O O Hf O O O O O O O Hf Hf O Hf O O O O O O O O Hf O Hf O Hf Hf O O Hf O Hf O Hf O Hf Hf O O O Zr O Zr Zr Zr Mg O Mg O Mg O O O O Mg O O O", "tags": "00010100000110000111010101100011010000111011011010101100001101001110101121222121112211121121222212212221221122112221221111221112121121122122111111111111111111111111", "positions_angstrom": [[4.517, 4.554, 6.427], [3.075, 4.313, 7.12], [4.161, 9.939, 6.444], [6.535, 8.074, 12.256], [8.043, 7.101, 6.51], [4.246, 0.386, 10.47], [4.951, 3.144, 5.771], [3.866, 0.668, 8.925], [1.1, 3.578, 8.787], [8.564, 9.489, 8.876], [5.426, 1.963, 6.788], [8.48, 0.24, 11.332], [5.703, 1.335, 14.439], [9.339, 2.092, 8.515], [1.422, 2.11, 6.68], [8.844, 5.83, 5.913], [1.598, 0.598, 7.26], [5.678, 9.303, 12.917], [1.495, 1.66, 12.702], [6.971, 8.622, 10.782], [9.036, 8.365, 6.572], [3.773, 5.054, 10.923], [6.899, 2.22, 7.353], [8.478, 6.145, 16.594], [2.257, 0.732, 8.739], [4.593, 6.451, 11.0], [8.399, 9.369, 10.469], [7.51, 6.721, 8.007], [4.508, 1.939, 8.141], [8.569, 0.456, 6.618], [1.241, 5.252, 11.396], [9.3, 7.421, 12.338], [5.689, 4.797, 7.534], [3.055, 4.639, 13.305], [2.621, 10.382, 6.225], [6.006, 6.187, 8.306], [9.541, 4.578, 6.629], [8.461, 1.982, 7.134], [3.665, 7.798, 11.001], [5.693, 6.207, 9.85], [9.551, 8.383, 11.072], [9.264, 9.726, 7.408], [2.576, 4.401, 11.788], [10.293, 4.688, 11.87], [1.624, 3.633, 7.234], [10.366, 1.58, 12.609], [8.833, 1.045, 12.71], [5.227, 0.574, 5.973], [5.606, 6.742, 12.27], [0.638, 4.596, 6.37], [7.722, 2.279, 12.819], [5.017, 7.252, 7.585], [10.481, 7.635, 13.415], [0.258, 7.128, 14.907], [9.304, 4.631, 8.262], [4.519, 5.859, 5.436], [5.155, 7.275, 5.959], [0.322, 10.137, 7.453], [7.893, 7.79, 13.086], [2.058, 0.234, 12.211], [6.736, 7.377, 5.575], [0.001, 4.215, 13.418], [4.384, 8.617, 5.538], [4.37, 9.854, 8.084], [9.203, 5.886, 11.868], [9.777, 3.622, 10.737], [6.776, 2.538, 14.141], [8.979, 3.137, 6.112], [3.384, 9.241, 13.966], [10.008, 3.449, 9.147], [2.138, 2.822, 11.707], [6.026, 3.946, 14.154], [3.727, 2.958, 22.044], [1.922, 6.527, 19.337], [8.97, 1.548, 21.558], [3.729, 1.586, 23.518], [1.98, 4.076, 21.742], [2.055, 10.387, 17.835], [0.228, 2.962, 22.039], [7.293, 2.607, 19.963], [5.515, 1.54, 19.506], [0.216, 0.182, 19.523], [5.476, 1.548, 21.558], [3.725, 6.846, 23.489], [2.014, 2.502, 17.838], [0.263, 7.96, 19.527], [6.906, 0.171, 19.196], [1.982, 9.333, 21.73], [5.499, 6.534, 19.374], [3.653, 2.752, 19.898], [7.228, 4.407, 23.562], [8.912, 10.018, 17.924], [3.724, 4.404, 23.564], [0.231, 8.216, 22.01], [5.476, 5.554, 23.128], [8.976, 4.073, 21.747], [8.906, 2.213, 17.837], [3.733, 9.642, 23.548], [8.98, 0.292, 23.136], [0.326, 9.35, 17.849], [5.475, 4.074, 21.752], [0.23, 4.406, 23.557], [7.23, 8.213, 22.014], [3.709, 3.965, 18.164], [0.227, 6.846, 23.482], [5.473, 6.801, 21.536], [3.886, 0.263, 19.537], [8.838, 6.502, 19.489], [5.485, 9.331, 21.733], [1.98, 6.806, 21.532], [8.634, 7.41, 17.577], [5.467, 2.75, 17.938], [7.225, 1.588, 23.519], [0.232, 9.644, 23.548], [0.23, 1.587, 23.509], [8.806, 1.049, 19.442], [3.732, 8.214, 22.012], [7.225, 6.846, 23.49], [8.616, 0.704, 16.101], [3.627, 7.917, 19.937], [0.595, 8.348, 15.893], [0.025, 0.362, 16.26], [8.972, 6.803, 21.533], [7.234, 9.643, 23.553], [3.566, 4.025, 16.002], [0.076, 5.404, 19.532], [0.304, 2.702, 19.852], [1.979, 5.554, 23.12], [9.594, 6.096, 15.389], [7.225, 2.96, 22.045], [5.491, 8.064, 18.075], [5.456, 9.968, 14.878], [8.977, 5.554, 23.123], [2.382, 7.782, 17.662], [7.331, 7.905, 19.915], [5.483, 0.292, 23.137], [1.983, 1.55, 21.556], [0.237, 3.823, 18.151], [8.98, 9.331, 21.731], [1.983, 0.292, 23.134], [0.38, 3.469, 16.063], [1.966, 1.274, 19.451], [2.876, 8.078, 15.493], [5.206, 5.313, 17.592], [8.651, 0.243, 14.103], [7.184, 5.369, 19.438], [3.644, 9.6, 11.895], [3.722, 5.442, 19.605], [3.805, 9.159, 18.341], [5.247, 5.23, 15.525], [1.939, 4.188, 14.849], [7.23, 8.994, 18.093], [4.398, 6.944, 15.161], [1.517, 1.5, 16.156], [7.922, 2.588, 15.364], [9.338, 3.924, 14.95], [7.127, 5.907, 15.835], [8.893, 4.854, 17.526], [6.973, 9.883, 16.141], [1.916, 2.086, 14.256], [7.291, 3.701, 18.269], [4.094, 9.589, 16.321], [1.679, 6.332, 14.95], [1.876, 5.043, 17.897]]}, "structure_after_r2SCAN": {"cell_angstrom": [10.5, 10.5, 29.0], "elements": "Si O Si Si Si O O Si O O Si O O O O O Si O Si O O O O Si O Si Si O O O O Si O O O Si Si Si O O O Si Si Si Si O Si O O O O O O Si O O Si O O O O O O O O O Si O O Si O O Hf Hf O O O O Hf O Hf O O O O O O O Hf O O O O Hf Hf O O O Hf Hf O O Hf Hf O O O Hf O O O O O O O Hf Hf O Hf O O O O O O O O Hf O Hf O Hf Hf O O Hf O Hf O Hf O Hf Hf O O O Zr O Zr Zr Zr Mg O Mg O Mg O O O O Mg O O O", "tags": "00010100000110000111010101100011010000111011011010101100001101001110101121222121112211121121222212212221221122112221221111221112121121122122111111111111111111111111", "positions_angstrom": [[4.517, 4.554, 6.427], [3.075, 4.313, 7.12], [4.161, 9.939, 6.444], [6.546, 7.995, 12.233], [8.043, 7.101, 6.51], [4.251, 0.368, 10.468], [4.951, 3.144, 5.771], [3.866, 0.668, 8.925], [1.1, 3.578, 8.787], [8.564, 9.489, 8.876], [5.426, 1.963, 6.788], [8.408, 0.215, 11.304], [5.669, 1.238, 14.334], [9.339, 2.092, 8.515], [1.422, 2.11, 6.68], [8.844, 5.83, 5.913], [1.598, 0.598, 7.26], [5.663, 9.205, 12.886], [1.477, 1.592, 12.627], [6.981, 8.546, 10.763], [9.036, 8.365, 6.572], [3.792, 4.977, 10.922], [6.899, 2.22, 7.353], [8.432, 6.034, 16.501], [2.257, 0.732, 8.739], [4.609, 6.374, 11.009], [8.386, 9.339, 10.456], [7.51, 6.721, 8.007], [4.508, 1.939, 8.141], [8.569, 0.456, 6.618], [1.253, 5.199, 11.373], [9.316, 7.403, 12.305], [5.689, 4.797, 7.534], [3.02, 4.549, 13.287], [2.621, 10.382, 6.225], [6.006, 6.187, 8.306], [9.541, 4.578, 6.629], [8.461, 1.982, 7.134], [3.686, 7.725, 11.016], [5.698, 6.173, 9.847], [9.567, 8.393, 11.064], [9.264, 9.726, 7.408], [2.575, 4.327, 11.758], [10.292, 4.668, 11.842], [1.624, 3.633, 7.234], [10.349, 1.535, 12.516], [8.817, 1.019, 12.657], [5.227, 0.574, 5.973], [5.641, 6.646, 12.268], [0.638, 4.596, 6.37], [7.725, 2.262, 12.789], [5.017, 7.252, 7.585], [10.504, 7.591, 13.375], [0.24, 7.051, 14.863], [9.304, 4.631, 8.262], [4.519, 5.859, 5.436], [5.155, 7.275, 5.959], [0.322, 10.137, 7.453], [7.911, 7.751, 13.067], [2.026, 0.157, 12.149], [6.736, 7.377, 5.575], [-0.025, 4.175, 13.381], [4.384, 8.617, 5.538], [4.37, 9.854, 8.084], [9.22, 5.878, 11.81], [9.763, 3.6, 10.728], [6.724, 2.462, 14.081], [8.979, 3.137, 6.112], [3.363, 9.197, 13.925], [10.008, 3.449, 9.147], [2.138, 2.751, 11.647], [5.943, 3.851, 14.071], [3.668, 2.809, 21.96], [1.879, 6.397, 19.243], [8.911, 1.398, 21.475], [3.67, 1.436, 23.435], [1.92, 3.927, 21.658], [2.001, 10.227, 17.802], [0.169, 2.812, 21.956], [7.226, 2.478, 19.875], [5.45, 1.415, 19.425], [0.142, 0.069, 19.451], [5.416, 1.398, 21.474], [3.665, 6.696, 23.406], [1.958, 2.367, 17.747], [0.212, 7.824, 19.45], [6.82, 0.039, 19.106], [1.923, 9.183, 21.646], [5.452, 6.394, 19.283], [3.591, 2.62, 19.809], [7.168, 4.257, 23.479], [8.836, 9.904, 17.864], [3.664, 4.254, 23.481], [0.171, 8.067, 21.927], [5.416, 5.405, 23.044], [8.916, 3.924, 21.664], [8.84, 2.097, 17.767], [3.674, 9.493, 23.465], [8.921, 0.142, 23.052], [0.245, 9.244, 17.805], [5.416, 3.924, 21.669], [0.17, 4.257, 23.473], [7.171, 8.063, 21.931], [3.659, 3.833, 18.072], [0.167, 6.696, 23.398], [5.414, 6.652, 21.452], [3.831, 0.133, 19.48], [8.785, 6.374, 19.407], [5.425, 9.181, 21.649], [1.92, 6.656, 21.448], [8.57, 7.291, 17.495], [5.398, 2.605, 17.838], [7.165, 1.439, 23.436], [0.172, 9.494, 23.465], [0.17, 1.438, 23.426], [8.726, 0.922, 19.367], [3.672, 8.064, 21.928], [7.165, 6.697, 23.407], [8.561, 0.617, 16.047], [3.572, 7.773, 19.864], [0.563, 8.259, 15.862], [-0.034, 0.262, 16.233], [8.912, 6.653, 21.449], [7.175, 9.494, 23.47], [3.528, 3.929, 15.932], [0.012, 5.27, 19.44], [0.257, 2.578, 19.771], [1.92, 5.405, 23.037], [9.565, 6.024, 15.314], [7.165, 2.81, 21.962], [5.441, 7.925, 17.998], [5.404, 9.886, 14.828], [8.918, 5.404, 23.039], [2.386, 7.628, 17.578], [7.277, 7.768, 19.831], [5.423, 0.142, 23.053], [1.924, 1.4, 21.473], [0.176, 3.694, 18.073], [8.92, 9.182, 21.647], [1.923, 0.142, 23.051], [0.314, 3.339, 15.98], [1.912, 1.142, 19.368], [2.845, 8.009, 15.439], [5.184, 5.175, 17.512], [8.656, 0.216, 14.051], [7.144, 5.23, 19.345], [3.637, 9.552, 11.856], [3.67, 5.304, 19.508], [3.759, 9.032, 18.285], [5.194, 5.144, 15.437], [1.882, 4.117, 14.817], [7.169, 8.864, 18.009], [4.37, 6.888, 15.103], [1.444, 1.401, 16.052], [7.83, 2.512, 15.336], [9.275, 3.82, 14.874], [7.094, 5.778, 15.721], [8.848, 4.732, 17.409], [6.932, 9.788, 16.06], [1.878, 2.011, 14.181], [7.225, 3.569, 18.155], [4.064, 9.513, 16.285], [1.653, 6.25, 14.903], [1.814, 4.917, 17.803]]}, "run_times": ["melt and quench of 2 cells with the learned potential PET-MAD, 64 runs (164 atoms): 2,145 to 4,724 s each on 4 vCPUs (AMD EPYC, Intel Xeon).", "r²SCAN relaxation, 127 runs (164 atoms): 98 to 1,416 s each on 16 vCPUs (AMD EPYC, Intel Xeon).", "HSE06 single point, 4 runs (164 atoms): 370 to 740 s each on 16 vCPUs (AMD EPYC, Intel Xeon)."]}